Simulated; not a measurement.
{"material": "amorphous Mg₀.₉Ge₀.₁O₀.₆₇N₀.₂₉ on Si", "family": "amorphous insulators on silicon, germanium and other cubic channels", "design": {"channel": "Si", "host": "Mg", "guest": "Ge", "share": 0.1, "nitrogen": 0.3}, "what": "one cell of amorphous Mg₀.₉Ge₀.₁O₀.₆₇N₀.₂₉", "formula": "Mg62Ge7N20O46", "method": "Quenched from the melt with the learned potential PET-MAD, which also gave the vibrations, and relaxed with its cell in r²SCAN (our DFT code). The gap with vibrations is from one snapshot, so its difference from the gap at rest is noisy. A gap is at Γ. It passes over one filled level for every 20 anions, and up to as many empty ones that are spread over fewer than ten atoms. The optical permittivity is from r²SCAN in VASP.", "check_against_measurements": {"summary": "This method failed its check, against internal photoemission from one group on 12 channels and photoemission from seven groups on silicon. Between channels, a change in the insulator's conduction edge over the channel's valence edge was 0.68 eV off (root mean square), where 0.5 was allowed and predicting no change gives 0.70. A change of insulator was 0.69 eV off for electrons, against 0.64, and 0.87 for holes, against 0.92. Without silica, both were about twice as far off as predicting no change. Against internal photoemission, the conduction edges of insulators other than silica lay 0.5 eV too low on silicon, on average, and 0.5 eV too high on germanium. Barriers for holes were 0.7 eV too high on average, and Al₂O₃'s and HfO₂'s on silicon 0.9 to 2.3 eV too high. Nine of the alloy channels weren't compared, SiGe among them. The channel's gap, which the barrier for electrons subtracts, is unchecked, as are the density, the permittivity and the bonds.", "properties": {}}, "caveats": ["By our own rule, a cell is partly crystallised if its cations' strongest Bragg peak is over half a perfect crystal's. Glassy ones have 0.15 to 0.4 of it, and some lie between.", "The hybrid's gaps of these glasses can miss those of real films by about 2 eV either way. Silica's is 9.9 eV against a measured 8.9 (Afanas'ev and Stesmans, 2000)."], "quench_ps": 14.1, "partly_crystallised": false, "density_g_cm3": 3.055, "optical_permittivity_zz": 3.538, "gap_ev": {"r2scan": 2.241, "hse06": 2.98, "dielectric_dependent_pbe0": 3.957, "dielectric_dependent_pbe0_with_vibrations": 3.626}, "cations": {"Ge": {"anions_around": 4.0, "median_bond_angstrom": 1.825}, "Mg": {"anions_around": 4.226, "median_bond_angstrom": 2.028}}, "largest_force_left_ev_angstrom": 0.031, "structure_from_learned_potential": {"lattice_angstrom": [[11.82, 0.0, 0.0], [0.0, 11.82, 0.0], [0.0, 0.0, 11.82]], "sites_fractional": [["O", 0.3699, 0.2372, 0.999], ["Mg", 0.1349, 0.1531, 0.5364], ["O", 0.0746, 0.9027, 0.8602], ["O", 0.2593, 0.6036, 0.4868], ["Mg", 0.268, 0.2709, 0.8752], ["O", 0.7468, 0.2301, 0.75], ["Mg", 0.6492, 0.6599, 0.4432], ["Mg", 0.6705, 0.9309, 0.3261], ["Mg", 0.9232, 0.3551, 0.2689], ["O", 0.6847, 0.7948, 0.8473], ["Mg", 0.5186, 0.5903, 0.199], ["N", 0.7509, 0.5588, 0.826], ["N", 0.4905, 0.9521, 0.3326], ["N", 0.7915, 0.5937, 0.5491], ["Mg", 0.8943, 0.0689, 0.4261], ["O", 0.8785, 0.7653, 0.9511], ["Mg", 0.4113, 0.3971, 0.032], ["Mg", 0.5365, 0.1034, 0.4255], ["Mg", 0.1359, 0.0473, 0.8115], ["O", 0.0374, 0.2443, 0.3326], ["Ge", 0.0084, 0.4438, 0.0412], ["O", 0.1478, 0.6058, 0.2371], ["Ge", 0.8305, 0.1165, 0.8097], ["Mg", 0.4584, 0.0265, 0.6621], ["Mg", 0.9198, 0.5593, 0.6708], ["N", 0.7576, 0.0524, 0.9296], ["Mg", 0.8605, 0.7564, 0.5242], ["O", 0.1489, 0.3719, 0.8302], ["Mg", 0.0542, 0.7641, 0.7673], ["O", 0.3629, 0.305, 0.7336], ["N", 0.6083, 0.1123, 0.1065], ["O", 0.9034, 0.3927, 0.6865], ["Mg", 0.4058, 0.8181, 0.0334], ["Mg", 0.3231, 0.8208, 0.8227], ["O", 0.5614, 0.863, 0.0718], ["Mg", 0.3973, 0.0694, 0.9112], ["Mg", 0.6647, 0.5482, 0.6624], ["Mg", 0.2648, 0.1282, 0.0743], ["Mg", 0.4831, 0.0002, 0.1562], ["Mg", 0.9889, 0.6112, 0.3129], ["Mg", 0.0171, 0.1961, 0.9652], ["Mg", 0.3707, 0.6044, 0.9143], ["O", 0.6961, 0.8216, 0.4509], ["Mg", 0.4481, 0.4537, 0.7517], ["Mg", 0.0479, 0.8963, 0.46], ["Mg", 0.5238, 0.8317, 0.5199], ["O", 0.5008, 0.1739, 0.5853], ["Mg", 0.6005, 0.2838, 0.1763], ["O", 0.4953, 0.4219, 0.1721], ["O", 0.8914, 0.6998, 0.2113], ["N", 0.7219, 0.0862, 0.4187], ["Mg", 0.1793, 0.8883, 0.9948], ["O", 0.8028, 0.0111, 0.7056], ["O", 0.928, 0.1601, 0.097], ["O", 0.0777, 0.6005, 0.7242], ["Mg", 0.8251, 0.2687, 0.6069], ["N", 0.5391, 0.6575, 0.5997], ["Mg", 0.5663, 0.2418, 0.7314], ["Mg", 0.229, 0.4005, 0.6928], ["Mg", 0.0167, 0.3334, 0.4807], ["Mg", 0.639, 0.4886, 0.9634], ["Mg", 0.7766, 0.583, 0.1828], ["O", 0.2193, 0.7894, 0.6947], ["Mg", 0.3497, 0.2542, 0.5619], ["O", 0.0247, 0.737, 0.4279], ["O", 0.1898, 0.103, 0.2143], ["O", 0.5859, 0.3989, 0.6778], ["O", 0.4622, 0.7453, 0.8783], ["Mg", 0.7826, 0.1102, 0.1764], ["O", 0.2672, 0.371, 0.291], ["Mg", 0.9788, 0.7033, 0.0702], ["O", 0.3924, 0.7011, 0.1494], ["Mg", 0.3296, 0.9842, 0.3993], ["Mg", 0.9577, 0.0275, 0.6454], ["N", 0.175, 0.3253, 0.5517], ["N", 0.6812, 0.3149, 0.9722], ["Mg", 0.6043, 0.7329, 0.9819], ["O", 0.7102, 0.5462, 0.3322], ["Ge", 0.8033, 0.4847, 0.4414], ["O", 0.2789, 0.5083, 0.0314], ["Mg", 0.9221, 0.8632, 0.2293], ["N", 0.7737, 0.2676, 0.2367], ["N", 0.8895, 0.46, 0.1323], ["N", 0.0501, 0.8671, 0.1053], ["O", 0.9555, 0.1749, 0.5452], ["O", 0.005, 0.9878, 0.3218], ["O", 0.0472, 0.581, 0.9811], ["Mg", 0.1843, 0.7015, 0.3748], ["O", 0.2475, 0.8514, 0.3332], ["Mg", 0.0269, 0.1237, 0.2222], ["O", 0.3014, 0.5449, 0.7605], ["Mg", 0.206, 0.2236, 0.3266], ["N", 0.9479, 0.4658, 0.3965], ["Mg", 0.4282, 0.5872, 0.4919], ["Mg", 0.1532, 0.5338, 0.8641], ["Mg", 0.219, 0.6352, 0.643], ["O", 0.4844, 0.4854, 0.9099], ["N", 0.5529, 0.2562, 0.351], ["O", 0.255, 0.7422, 0.955], ["Ge", 0.6408, 0.1662, 0.9673], ["O", 0.1707, 0.1463, 0.9387], ["O", 0.7808, 0.9458, 0.1969], ["O", 0.2827, 0.138, 0.4482], ["O", 0.8958, 0.9258, 0.5235], ["N", 0.1195, 0.992, 0.5959], ["Mg", 0.4323, 0.3676, 0.3154], ["Mg", 0.6909, 0.9528, 0.0594], ["Ge", 0.8055, 0.7016, 0.8358], ["O", 0.4952, 0.6649, 0.3571], ["Mg", 0.9502, 0.9154, 0.9694], ["O", 0.4125, 0.4141, 0.4806], ["Ge", 0.7064, 0.2388, 0.3706], ["Mg", 0.1965, 0.4558, 0.1717], ["Mg", 0.7265, 0.9573, 0.5607], ["N", 0.7396, 0.3445, 0.4824], ["N", 0.98, 0.1388, 0.7997], ["N", 0.3364, 0.9732, 0.0464], ["Mg", 0.2372, 0.6595, 0.1022], ["Mg", 0.2438, 0.4427, 0.4436], ["Mg", 0.4139, 0.7936, 0.2871], ["N", 0.583, 0.9172, 0.6577], ["Mg", 0.5577, 0.7612, 0.7347], ["N", 0.3131, 0.9956, 0.7692], ["Mg", 0.1543, 0.9365, 0.2245], ["Mg", 0.8249, 0.3104, 0.0698], ["Mg", 0.6693, 0.9577, 0.7957], ["O", 0.9355, 0.3447, 0.9295], ["Ge", 0.2483, 0.9309, 0.6425], ["Mg", 0.7959, 0.3837, 0.8263], ["O", 0.5469, 0.1178, 0.8482], ["Mg", 0.564, 0.3443, 0.517], ["Mg", 0.0129, 0.3116, 0.7717], ["O", 0.643, 0.6081, 0.0821], ["O", 0.8924, 0.7386, 0.7154], ["O", 0.3653, 0.919, 0.5483]]}, "structure_after_r2scan": {"lattice_angstrom": [[12.079, -0.046, -0.045], [-0.046, 11.565, 0.085], [-0.045, 0.085, 11.795]], "sites_fractional": [["O", 0.3652, 0.2311, 0.9994], ["Mg", 0.1342, 0.1606, 0.5306], ["O", 0.0809, 0.8972, 0.8679], ["O", 0.2659, 0.6066, 0.49], ["Mg", 0.2633, 0.2607, 0.8736], ["O", 0.7526, 0.228, 0.745], ["Mg", 0.6478, 0.6624, 0.443], ["Mg", 0.6723, 0.9326, 0.3287], ["Mg", 0.926, 0.3721, 0.2534], ["O", 0.6845, 0.7716, 0.8363], ["Mg", 0.5233, 0.5962, 0.2043], ["N", 0.815, 0.5531, 0.8488], ["N", 0.4933, 0.9487, 0.3365], ["N", 0.7935, 0.5957, 0.5557], ["Mg", 0.8882, 0.069, 0.42], ["O", 0.8683, 0.7868, 0.9656], ["Mg", 0.3833, 0.3924, 0.0481], ["Mg", 0.5426, 0.1013, 0.4262], ["Mg", 0.1337, 0.0453, 0.8107], ["O", 0.0747, 0.3014, 0.235], ["Ge", 0.9074, 0.4991, 0.968], ["O", 0.1426, 0.6016, 0.2443], ["Ge", 0.8317, 0.1111, 0.8112], ["Mg", 0.4569, 0.0275, 0.6639], ["Mg", 0.9221, 0.5615, 0.6795], ["N", 0.7542, 0.0445, 0.9276], ["Mg", 0.8564, 0.7611, 0.5256], ["O", 0.139, 0.359, 0.8326], ["Mg", 0.0646, 0.7618, 0.7701], ["O", 0.3538, 0.3017, 0.7332], ["N", 0.6167, 0.0986, 0.1107], ["O", 0.9262, 0.3926, 0.6496], ["Mg", 0.4101, 0.8086, 0.0351], ["Mg", 0.3202, 0.8284, 0.8303], ["O", 0.566, 0.8509, 0.068], ["Mg", 0.4011, 0.0686, 0.9122], ["Mg", 0.6594, 0.5477, 0.6503], ["Mg", 0.2659, 0.1164, 0.0745], ["Mg", 0.4898, 0.9899, 0.1541], ["Mg", 0.99, 0.6187, 0.3205], ["Mg", 0.0214, 0.2083, 0.9573], ["Mg", 0.3622, 0.6039, 0.9099], ["O", 0.6981, 0.8233, 0.4546], ["Mg", 0.4463, 0.4409, 0.7686], ["Mg", 0.0476, 0.905, 0.4654], ["Mg", 0.5249, 0.8388, 0.5142], ["O", 0.5028, 0.1809, 0.5846], ["Mg", 0.603, 0.2656, 0.1757], ["O", 0.5059, 0.4185, 0.1614], ["O", 0.8943, 0.702, 0.2154], ["N", 0.7201, 0.0861, 0.4273], ["Mg", 0.1829, 0.8819, 0.0039], ["O", 0.8058, 0.005, 0.7061], ["O", 0.9279, 0.1498, 0.0794], ["O", 0.0827, 0.595, 0.7258], ["Mg", 0.8301, 0.2648, 0.5976], ["N", 0.5417, 0.6566, 0.5971], ["Mg", 0.5799, 0.2302, 0.7281], ["Mg", 0.2217, 0.399, 0.6955], ["Mg", 0.0167, 0.3685, 0.5117], ["Mg", 0.6004, 0.4576, 0.0213], ["Mg", 0.7757, 0.5902, 0.185], ["O", 0.223, 0.7912, 0.6981], ["Mg", 0.3485, 0.2578, 0.5623], ["O", 0.0308, 0.7443, 0.4276], ["O", 0.1953, 0.0996, 0.2171], ["O", 0.6004, 0.4011, 0.7154], ["O", 0.4591, 0.7441, 0.8753], ["Mg", 0.7909, 0.1024, 0.1706], ["O", 0.2876, 0.3817, 0.2836], ["Mg", 0.9821, 0.7119, 0.0765], ["O", 0.3917, 0.6912, 0.154], ["Mg", 0.3322, 0.9896, 0.396], ["Mg", 0.958, 0.0301, 0.6433], ["N", 0.178, 0.3338, 0.5443], ["N", 0.677, 0.3062, 0.9793], ["Mg", 0.6002, 0.7201, 0.9731], ["O", 0.7112, 0.5513, 0.334], ["Ge", 0.8028, 0.4872, 0.444], ["O", 0.2471, 0.4913, 0.0366], ["Mg", 0.9274, 0.8669, 0.2358], ["N", 0.7925, 0.2577, 0.2422], ["N", 0.8704, 0.467, 0.11], ["N", 0.0542, 0.8703, 0.1131], ["O", 0.9608, 0.1796, 0.5274], ["O", 0.0077, 0.0036, 0.3221], ["O", 0.0276, 0.5908, 0.9672], ["Mg", 0.1848, 0.7032, 0.3796], ["O", 0.253, 0.8508, 0.3333], ["Mg", 0.0351, 0.1384, 0.2053], ["O", 0.3007, 0.5384, 0.7659], ["Mg", 0.2173, 0.2327, 0.3128], ["N", 0.9417, 0.4671, 0.3915], ["Mg", 0.4303, 0.588, 0.4943], ["Mg", 0.1487, 0.5236, 0.879], ["Mg", 0.2229, 0.6338, 0.6476], ["O", 0.4691, 0.4815, 0.9284], ["N", 0.5607, 0.2554, 0.3454], ["O", 0.2559, 0.7326, 0.9605], ["Ge", 0.6416, 0.1528, 0.969], ["O", 0.165, 0.1385, 0.9454], ["O", 0.7847, 0.9392, 0.2047], ["O", 0.2806, 0.1444, 0.4442], ["O", 0.8971, 0.9284, 0.5211], ["N", 0.12, 0.9973, 0.6012], ["Mg", 0.4449, 0.3715, 0.3121], ["Mg", 0.7019, 0.932, 0.0621], ["Ge", 0.8208, 0.713, 0.8435], ["O", 0.4975, 0.663, 0.3583], ["Mg", 0.9614, 0.9317, 0.9768], ["O", 0.4201, 0.4127, 0.4804], ["Ge", 0.7124, 0.2396, 0.3715], ["Mg", 0.1653, 0.4392, 0.1861], ["Mg", 0.7261, 0.9608, 0.5622], ["N", 0.7323, 0.3483, 0.4867], ["N", 0.9776, 0.1376, 0.7979], ["N", 0.3429, 0.9648, 0.0449], ["Mg", 0.2407, 0.6457, 0.1127], ["Mg", 0.2557, 0.4458, 0.4377], ["Mg", 0.4099, 0.7909, 0.291], ["N", 0.5821, 0.9203, 0.6564], ["Mg", 0.5495, 0.7606, 0.7298], ["N", 0.3135, 0.0031, 0.7699], ["Mg", 0.1516, 0.9375, 0.2344], ["Mg", 0.827, 0.3027, 0.0655], ["Mg", 0.6724, 0.9486, 0.7942], ["O", 0.9181, 0.3496, 0.9135], ["Ge", 0.2496, 0.9368, 0.6433], ["Mg", 0.7443, 0.3784, 0.8281], ["O", 0.5475, 0.1148, 0.8499], ["Mg", 0.5636, 0.3351, 0.5108], ["Mg", 0.999, 0.3159, 0.7687], ["O", 0.6414, 0.6064, 0.0863], ["O", 0.903, 0.7467, 0.723], ["O", 0.3632, 0.926, 0.549]]}, "run_times": ["r²SCAN and HSE06 on the channel's crystal in our DFT code (8 atoms): 26 s on 16 vCPUs (Intel Xeon).", "melt, quench and vibrations of the glass with PET-MAD, 6 runs (135 atoms): 2,316 to 2,453 s each on 4 vCPUs (AMD EPYC).", "r²SCAN relaxation of the glass in our DFT code, 6 runs (135 atoms): 157 to 928 s each on 16 vCPUs (Intel Xeon).", "levels of the glass in our DFT code, once with HSE06 and twice with dielectric-dependent PBE0, 6 runs (135 atoms): 361 to 932 s each on 16 vCPUs (AMD EPYC, Intel Xeon).", "melt and quench of the insulator on the channel with PET-MAD, 10 runs (253 atoms): 505 to 1,545 s each on 16 vCPUs (AMD EPYC, Intel Xeon).", "r²SCAN relaxation of the stack in our DFT code, 10 runs (253 atoms): 168 to 289 s each on 16 vCPUs (AMD EPYC, Intel Xeon)."]}